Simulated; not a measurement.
{"formula": "Na3UI2Br6", "space_group": "C2/m", "property": "Bader charges", "method": {"name": "r²SCAN+U (U = 1 eV on uranium), with Bader's analysis of the density", "program": "our DFT code", "known_error": "In our tests on over 100 crystals, our DFT code's and VASP's mean charges of an element differed by 0.01 e in the median, and by about 0.3 e at most, in perchlorates, where our DFT code's match a calculation with all the electrons."}, "notes": ["A Bader charge is not an oxidation state: in a salt it's usually smaller, and in an alloy it also counts how the atoms share the space.", "Our own script averages the atoms' charges, and gives any maximum of the density on a bond between two like atoms of a non-metal or metalloid to those atoms.", "The values leave out spin–orbit coupling.", "The remaining notes are on the crystal's structure and ground state.", "The ground state's moments on uranium are the spins alone, without the orbital moments that spin–orbit coupling brings. The real moments on uranium, and their order, may be quite different, or they may vanish.", "In our tests on UO₂, CeO₂ and CeF₃, the gap in r²SCAN+U was about 1 to 3 eV too narrow (against the measured gaps in Chen and Kaltsoyannis, J. Phys. Chem. C 126, 11426, 2022; Lukens et al., Chemical Science, 2023; and Itoh et al., Journal of Luminescence, 2009).", "With spin–orbit coupling a gap in r²SCAN+U is usually too narrow, so it needn't be nearer the real one than the gap without.", "r²SCAN+U can choose the wrong magnetic order, or give one to a crystal that really has none."], "caution": "The crystal's structure or ground state is in some doubt; see the notes after the results.", "structure": {"cell": {"a": 15.39, "b": 8.681, "c": 6.399, "beta": 90.92}, "sites": [["Na", "2a", 0, 0, 0], ["Na", "4f", 0.25, 0.25, 0.5], ["U", "2d", 0, 0.5, 0.5], ["I", "4i", 0.177, 0, 0.2119], ["Br", "4i", 0.3573, 0, 0.7417], ["Br", "8j", 0.0746, 0.2785, 0.7406]], "relaxed_in": "r²SCAN+U (U = 1 eV on uranium)", "starting_structure": "a calculated one from the Alexandria database"}, "values": {"mean_charges_e": {"Na": 0.88, "U": 2.3, "I": -0.78, "Br": -0.56}, "mean_basin_volumes_Å3": {"Na": 10.6, "U": 18.8, "I": 60.7, "Br": 41.1}}, "ground_state": {"method": "r²SCAN+U", "program": "our DFT code", "energy_above_hull_meV_per_atom": 79, "magnetic_order": "ferromagnetic", "kind_of_order_is_decided_in_this_method": false}, "notes_on_the_results": {"notes": ["The basins leave out 2% of the cell, where the density is under 0.001 electrons per bohr³.", "The remaining notes are on the crystal's structure and ground state.", "The magnetic order is undecided, since the lowest states are too close to rank with confidence."]}, "run_times": {"this_property": ["Our DFT code, r²SCAN+U single point with Bader charges (12 atoms, 96 k-points, spin-polarised): 45 s on 16 vCPUs (Intel Xeon)."]}}